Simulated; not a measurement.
{"film": "amorphous In–Ga–Zn oxide (In:Ga:Zn = 1:1:2)", "defect": "an oxygen vacancy", "method": "Plane-wave PAW DFT in VASP 6.6.1, with the potentials In_d, Ga_d_GW, Zn, O and H, at 450 eV, in a periodic amorphous cell of about 72 metal atoms, made self-consistent at the one k-point (¼, ¼, ¼). Each run begins with a rough one in PBEsol, which in a charged cell gives a BRMIX warning, as it starts from neutral atoms. Every run is a single point at a structure that r²SCAN relaxed in our DFT code, in a cell that a learned potential had quenched. A defect's structure is a minimum from a search about one site. It needn't be the lowest there, nor its charge the stable one. The cell has one defect for about 100 O, and a uniform background cancels any charge. Its O are matched to the perfect film's by the least movement, which also names any vacant site, and a distance from the defect is from the nearest of that site and its H. r²SCAN and LAK are meta-GGAs, and HSE06 is a screened hybrid. A shift is a core electron's binding energy, as XPS sees it, less its element's mean in the perfect cell. An initial-state shift has no hole, and is that of the depth of r²SCAN's 1s level, for the metals too. A shift with the hole comes from the cost in total energy of taking an electron from one atom's O 1s, In 3d, Ga 2p or Zn 2p shell and out of the cell, while the valence electrons relax, without spin, and the atoms and the other core electrons are held. That cost less the 1s level's depth is set against its mean over eight O, or two atoms of that metal, drawn at random from the perfect cell, and the difference is added to the initial-state shift. A defect's cell is aligned with the perfect one on the levels of the half of the atoms that lie furthest from the defect. The atoms described are any hydroxyl's O, the nearest metal to any H on metal and, where electrons are trapped, the nearby metal or pair of metals whose spheres gain most s electrons in r²SCAN. Beside an H, those must also match the metals that hold the electrons in our DFT code. If that leaves no O or no metal, the most changed one is added, which is that within 4 Å whose 1s level the defect moves most, up or down. In, Ga and Zn count as bonded to O within 2.65, 2.35 and 2.5 Å, and to H within 2.45, 2.2 and 2.25, and H to O within 1.3.", "film's_making": "The film is modelled by 8 cubic, periodic and stoichiometric cells of 162 atoms, with no surface and no hydrogen of their own. A learned potential cooled each from a melt, at 30 K/ps from 1,900 to 700 K, at no pressure. Most compositions were cooled more slowly, but those like this one then tend to crystallise. r²SCAN relaxed the cells to zero pressure, though a cube keeps a shear stress of about 1 GPa, and aged them: it put a vacancy (neutral, and +2) or a proton at each O, or a hydride beside each metal atom, relaxed, undid that and relaxed again, and kept any form that was over 0.04 eV lower with no O–O or metal–metal bond. A wider search can still find lower ones. A sputtered or ALD film isn't made so, and its structure may differ.", "known_errors": "An initial-state shift can have the wrong sign beside a defect: in our first 450 or so defects, r²SCAN's hole added 0.4 to 1.0 eV at a hydroxyl, and took 0.3 to 1.0 eV from a metal with trapped electrons, 0.2 ± 0.1 from a hydride's metal and 0.1 ± 0.2 from an O beside a vacancy. Beside a charged defect that was alone, with no free carriers, the shifts would be roughly 0.2 eV higher for each positive charge and lower for each negative one, which can be 100% of them, and that isn't added. The few drawn atoms leave the zero of the shifts with a hole unsure by about 0.04 eV, or 8% of a shift of 0.5 eV. In five defects' cells, a cutoff of 600 eV or four k-points moved r²SCAN's shifts by at most 0.01 eV, or 2% of their mean size. Between gases, such shifts were within about 5% of those of PySCF with all electrons, though each metal had only two or three gases. No larger cell was tried, and no second code has repeated a film.", "lab_check": "Against hydroxyls' measured O 1s shifts in eight crystalline hydroxides and oxyhydroxides, r²SCAN's were 14% (0.16 eV) off on average, mostly too small, which passes our bar of 25%. LAK's and HSE06's were 12% off. In amorphous InGaZnO₄, ZnGa₂O₄ and ZnAl₂O₄, seven separations of O 1s from a metal's line, less the same in that metal's own oxide, were 92% (0.23 eV) off in r²SCAN, which misses that bar, though the sources themselves scatter by 0.1 to 0.3 eV. The shifts of metal–metal bonds in GaSe and InSe had the right sign and were 33% too small, but are too few for a test. No shift at a vacancy or a hydride was checked.", "series": "XPS shifts: oxygen vacancies in amorphous In–Ga–Zn oxide (In:Ga:Zn = 1:1:2)", "cell": {"name": "cell 3, site 120", "atoms_with_no_defect": "In18 Ga18 Zn36 O90", "side_Å": 12.61, "film's_density_g/cm³": 5.67}, "charge": "+2", "metals_about_the_vacant_site_in_the_perfect_film": "In2Zn2", "atoms_within_4_Å_of_the_defect_or_described_below,_by_their_numbers_in_this_cell,_xyz_in_Å": "the vacant site: 0.00 0.00 0.00; Zn 44: -0.89 1.47 -0.20; O 76: -0.61 1.09 1.64; In 10: 0.52 -0.65 2.42; O 93: 2.40 0.52 -1.16; O 126: -1.63 -2.18 -0.73; O 92: 0.43 2.76 -0.73; O 73: -2.46 1.06 -1.09; O 100: -0.20 -0.94 -2.85; Ga 19: 2.14 2.11 -0.32; Zn 52: 1.27 0.34 -2.84; O 108: 2.48 -0.93 1.70; Zn 71: 2.96 -1.10 -0.18; Zn 43: -0.08 -2.72 -1.64; O 83: 2.00 2.01 1.50; In 5: -2.28 -0.72 -2.24; O 123: 1.88 -2.44 -1.24; O 124: -1.15 -2.07 2.37; Zn 38: 0.34 3.07 1.61; Ga 22: -2.80 -1.29 2.30; Ga 18: -3.86 0.92 0.12; O 150: 1.07 -3.67 1.19", "about_this_form": ["The perfect film here is a lower form of the cell, to which the search for this defect led, though the drawn atoms are the first form's.", "The film doesn't go back once this defect is undone, so its changes include a lasting rearrangement."], "atoms": [{"line": "O 1s of atom 124", "is": "the most changed O within 4 Å", "neighbours_(and_how_many_O_each_metal_has)": "Ga at 1.83 Å (4 O), Zn at 2.16 Å (5 O), Zn at 2.18 Å (5 O), In at 2.19 Å (5 O)", "from_the_defect_Å": 3.35, "in_the_perfect_film": "Ga at 1.82 Å (4 O), Zn at 1.94 Å (4 O), In at 2.19 Å (5 O)", "moved_from_there_Å": 0.34, "initial-state_shift_in_r²SCAN_eV": 0.67, "of_which_the_change_from_the_perfect_film_eV": 0.79, "shift_with_the_hole_eV": {"r²SCAN": 0.54, "LAK": 0.56, "HSE06": 0.58}}, {"line": "Zn 2p of atom 44", "is": "the most changed metal within 4 Å", "neighbours": "O at 1.85, 1.90 and 1.92 Å; nearest metal Zn at 2.72 Å", "from_the_defect_Å": 1.73, "in_the_perfect_film": "O at 1.92, 1.93, 1.98 and 2.07 Å; nearest metal Ga at 2.91 Å", "moved_from_there_Å": 0.6, "initial-state_shift_in_r²SCAN_eV": 1.12, "of_which_the_change_from_the_perfect_film_eV": 1.03, "shift_with_the_hole_eV": {"r²SCAN": 0.89, "LAK": 0.86, "HSE06": 0.97}}], "other_atoms_within_4_Å": {"columns": "the atom (and its neighbours), its distance from the defect in Å, its initial-state shift in r²SCAN, and the change in that from the perfect film, in eV", "rows": ["O 76 (InZn3) 2.06 0.26 0.51", "In 10 (5 O) 2.55 0.72 0.91", "O 93 (GaZn3) 2.72 0.48 0.09", "O 126 (InGaZn, was InGaZn2) 2.82 -0.23 -0.05", "O 92 (Ga2Zn2, was Ga2Zn) 2.89 0.64 0.66", "O 73 (InGaZn, was InGaZn3) 2.89 0.62 0.02", "O 100 (In2Zn2) 3.01 0.49 0.24", "Ga 19 (4 O) 3.03 -0.05 0.22", "Zn 52 (4 O) 3.13 0.15 -0.04", "O 108 (InGaZn) 3.15 0.28 0.68", "Zn 71 (4 O) 3.16 0.40 0.35", "Zn 43 (4 O) 3.18 0.29 0.07", "O 83 (Ga2Zn) 3.21 0.13 0.06", "In 5 (5 O, was 6 O) 3.28 -0.07 -0.34", "O 123 (GaZn3) 3.32 0.36 -0.04", "Zn 38 (5 O) 3.48 0.62 0.28", "Ga 22 (4 O) 3.84 0.44 0.61", "Ga 18 (4 O) 3.97 0.19 0.09", "O 150 (Ga2Zn) 4.00 0.12 0.22"]}, "initial-state_shifts_in_r²SCAN_of_the_cell's_89_O": {"mean_change_from_the_perfect_film_of_the_11_within_4_Å_eV": 0.29, "greatest_eV": {"here": 0.79, "at_the_same_sites_in_the_perfect_film": 0.8}, "number_over_+0.8_eV": {"here": 0, "at_the_same_sites_in_the_perfect_film": 1}}, "rough_addition_to_the_shifts_beside_the_defect_if_it_were_alone,_with_no_background_or_free_carriers,_as_a_point_charge_in_the_film's_calculated_static_permittivity_eV": 0.46, "mean_seconds_for_one_hole_on_16_vCPUs,_with_the_last_two_starting_from_r²SCAN's_orbitals": {"the start in PBEsol": 266, "r²SCAN": 516, "LAK": 548, "HSE06": 2606}, "run_times": ["r²SCAN ground state, with core levels and field gradients, in VASP, 2 runs (161 to 162 atoms): 715 to 859 s each on 16 vCPUs (AMD EPYC, Intel Xeon).", "single points with a core hole in r²SCAN, then LAK, then HSE06, in VASP, 2 runs (161 atoms): 3,538 to 4,338 s each on 16 vCPUs (AMD EPYC, Intel Xeon).", "LAK ground state, with core levels and field gradients, in VASP (161 atoms): 772 s on 16 vCPUs (Intel Xeon).", "HSE06 ground state, with core levels and field gradients, in VASP (161 atoms): 2,981 s on 16 vCPUs (Intel Xeon)."]}